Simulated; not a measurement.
{"formula": "Ba3Sb2", "space_group": "P-3m1", "property": "relaxed structure and formation energy", "method": {"name": "r²SCAN+rVV10", "program": "dft"}, "notes": ["The values with spin–orbit coupling rest on a further run, with no atom moved. All the others leave it out.", "The hull is built from a list of measured and predicted phases of these elements, in the same method. Most of those were relaxed by a learned potential and then loosely by DFT, which in a few left the potential's cell as it was.", "A label such as Ba1 counts that element's sites, in the structure's order.", "The formation energy is relative to bcc Ba and rhombohedral Sb."], "caution": "Some of these results are doubtful; see the notes after them.", "structure": {"cell": {"a": 5.888, "c": 7.326}, "sites": [["Ba", "1a", 0, 0, 0], ["Ba", "2d", "1/3", "2/3", 0.3027], ["Sb", "2d", "1/3", "2/3", 0.7877]], "relaxed_in": "r²SCAN+rVV10", "before_relaxation": {"source": "a calculated one from the Alexandria database", "space_group": "C2/m", "cell": {"a": 20.497, "b": 5.457, "c": 13.146, "beta": 97.39}, "sites": [["Ba", "2a", 0, 0, 0], ["Ba", "4i", 0.025, 0, 0.6575], ["Ba", "4i", 0.2946, 0, 0.3713], ["Ba", "4i", 0.3262, 0, 0.0265], ["Ba", "4i", 0.3691, 0, 0.7099], ["Sb", "4i", 0.1418, 0, 0.4831], ["Sb", "4i", 0.1787, 0, 0.1388], ["Sb", "4i", 0.4669, 0, 0.1857]]}}, "values": {"formation_energy_eV_per_atom": -1.276, "energy_above_hull_meV_per_atom": 23, "cohesive_energy_eV_per_atom": 3.73, "band_gap_eV": 0.4, "gap_is_direct": false, "least_direct_gap_eV": 0.75, "density_g_per_cm3": 4.95, "volume_Å3_per_atom": 44.0, "magnetic_order": "none", "formation_energy_with_spin_orbit_eV_per_atom": -1.279, "band_gap_with_spin_orbit_eV": 0.37, "least_direct_gap_with_spin_orbit_eV": 0.71, "dimensions_of_bonding": 3, "is_polar": false, "nearest_neighbours_Å": {"Ba–Sb": 3.46}, "neighbours": {"Ba1": "6 Sb at 3.74 Å and 6 Ba at 4.06 Å", "Ba2": "5 Sb (3 at 3.46, 1 at 3.55 and 1 at 3.77 Å) and 6 Ba (3 at 4.06 and 3 at 4.46 Å)", "Sb": "8 Ba at 3.46 to 3.77 Å [cube]"}, "lowest_mixture_of_other_formulas": [{"formula": "Ba5Sb3", "space_group": "P6_3/mcm", "share_of_atoms": 0.64, "formation_energy_eV_per_atom": -1.262, "structure_is_from": "the Materials Project"}, {"formula": "Ba5Sb4", "space_group": "Cmce", "share_of_atoms": 0.36, "formation_energy_eV_per_atom": -1.316, "structure_is_from": "the Materials Project"}], "energy_above_that_mixture_meV_per_atom": 5}, "measured": ["Measured on Ba3Sb2 (phase not stated): formation enthalpy -733 kJ/mol.", "Measured on Ba3Sb2 (phase not stated): formation enthalpy -733 kJ/mol, or -1.52 eV/atom."], "notes_on_the_results": {"notes": ["DFT reaches this structure both by itself and after a learned potential has taken the relaxation's first steps. No distortion of lower symmetry was looked for, except any that an order of spins or orbitals brings, so the crystal may be unstable against one.", "With a gap as narrow as this crystal's, r²SCAN+rVV10 can put the wrong valley lowest, as it does in Ge.", "The crystal's relaxation began in space group C2/m with 15 atoms in the primitive cell, and ended within 0.03 Å of the higher symmetry of space group P-3m1.", "The crystal lies 23 meV per atom above another structure of this formula, one from our own calculations in space group Pnma. That structure has a formation energy of −1.299 eV per atom and 43.3 Å³ per atom, and is listed with 20 atoms in its primitive cell. On its own mesh of k-points, that structure's gap is 0.8 eV in r²SCAN+rVV10 (a full calculation, which looks between those k-points, may find it up to 1 eV narrower, or closed).", "The relaxed crystal is itself among the listed phases, one built by analogy with a form of Mg₃Sb₂.", "No moments survive from a start with parallel spins.", "The band gap is indirect, from Γ to K. The least direct gap lies at K.", "In r²SCAN+rVV10, a gap as narrow as this crystal's is often half the real one, or less."], "on_the_method": {"known_error": "On compounds with a large volume per atom in our tests, it missed measured formation enthalpies by 0.06 eV per atom and volumes by 1.7% on average. Its competing phases and elements may have used any of our builds. Put on one zero, their energies agreed within 0.13 meV per atom in nine of ten, but about one magnetic run in fifty ended in another state."}}, "run_times": {"relaxation_and_ground_state": ["The learned potential PET-MAD, first guess at the structure, which DFT may not use (15 atoms): 13 s on 4 vCPUs (AMD EPYC).", "r²SCAN+rVV10 single point, 2 runs (15 atoms, spin-polarised): 10 s (15 k-points) and 11 s (16 k-points) on 16 vCPUs (AMD EPYC).", "r²SCAN+rVV10 single point, 2 runs (5 atoms): 6 s (72 k-points) and 8 s (4×4×4 k-mesh, spin-polarised) on 4 vCPUs (AMD EPYC).", "r²SCAN+rVV10 relaxation, 5 runs: from 6 s (5 atoms, 240 k-points, 2 steps) to 19 s (15 atoms, 30 k-points, 7 steps) on 16 vCPUs (AMD EPYC), summing to 56 s.", "r²SCAN+rVV10 relaxation (5 atoms, 100 k-points, 2 steps): 8 s on 4 vCPUs (AMD EPYC).", "r²SCAN+rVV10 single point with band energies, 2 runs (5 atoms, 135 k-points): 7 s (bands at 6 k-points) and 15 s (bands at 75 k-points) on 4 vCPUs (AMD EPYC).", "r²SCAN+rVV10+SOC single point with band energies (5 atoms, 72 k-points, bands at 10 k-points): 6 s on 16 vCPUs (AMD EPYC).", "Together these used 26 vCPU-minutes."]}}